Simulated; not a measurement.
{"formula": "MnRuZn2", "space_group": "I4/mmm", "property": "orbital make-up of the electronic states", "method": {"name": "r²SCAN, with Löwdin's projections of the states", "program": "our DFT code", "known_error": "In our tests on 61 crystals, our DFT code and VASP agreed within 0.05 eV on a centre and 1 point on a share nine times in ten, but another choice of orbitals often changes a share by 10 to 60% of itself, and typically moves a centre by 0.1 eV, or by 0.3 for an early metal's d and 0.7 for a metal's p."}, "notes": ["Our DFT code projects the states on free atoms' orbitals, made orthogonal by Löwdin's method, and our own script averages over energy, so counts and shares are approximate.", "A shell's centre is the mean energy of the middle 80% of its filled states, over all its element's atoms, and its marks are the means around their 10% and 90% points. Its count includes its share of the bonds, so a formally empty shell has one too.", "In our tests against measurement (in arXiv:1505.05245 and arXiv:2007.11150), r²SCAN put the d states of Zn and Cd 1.6 to 3.2 eV too high.", "Energies are from the Fermi level, and states are counted down to −12 eV, or −17 for Zn 3d. A shell may have gaps between its marks, so its centre is a mean and needn't be a level. Weight in a distant band can pull a mark far out, and the centre too.", "Densities of states are of both spins, and are converged to about 5%, except beside narrow peaks and in dips. Those at the Fermi level are averaged over about 0.1 eV, so beside a steep edge they take in its tail.", "The rest of the states lies in shells that aren't named, such as most elements' outer s, or in no orbital, as between the atoms. Most metals' empty p shells aren't projected on, so their neighbours' counts and shares take in part of that weight.", "The remaining notes are on the crystal's structure and ground state.", "r²SCAN can give a metal moments that are too large, or that the real one lacks, and can choose the wrong order."], "caution": "The crystal's structure or ground state is in some doubt; see the notes after the results.", "values": {"filled_shells": {"Mn 3d": {"electrons_per_atom": 5.7, "centre_eV": -2.91, "lower_mark_eV": -4.6, "upper_mark_eV": -1.1}, "Ru 4d": {"electrons_per_atom": 7.9, "centre_eV": -2.1, "lower_mark_eV": -4.8, "upper_mark_eV": -0.8}, "Zn 3d": {"electrons_per_atom": 10.0, "centre_eV": -7.36, "lower_mark_eV": -7.8, "upper_mark_eV": -6.8}}, "states_at_the_fermi_level_per_eV_per_atom": 0.33, "mean_states_per_eV_per_atom_in_ranges_from_the_fermi_level": {"−1.5 to 0 eV": 0.85, "−0.3 to 0 eV": 0.34, "0 to 0.3 eV": 0.35, "0 to 1.5 eV": 0.39}, "shares_at_the_fermi_level_percent": {"Ru 4d": 41, "Mn 3d": 22, "Zn 3d": 1, "the rest": 36}, "states_at_the_fermi_level_per_eV_per_atom_of_its_element": {"Mn 3d": 0.29, "Ru 4d": 0.55, "Zn 3d": 0.007}}, "structure": {"cell": {"a": 3.787, "c": 7.623}, "sites": [["Mn", "2a", 0, 0, 0], ["Ru", "2b", 0, 0, 0.5], ["Zn", "4d", 0, 0.5, 0.25]], "relaxed_in": "r²SCAN", "starting_structure": "a calculated one from the Alexandria database"}, "ground_state": {"method": "r²SCAN", "program": "our DFT code", "energy_above_hull_meV_per_atom": 0, "magnetic_order": "ferromagnetic"}, "notes_on_the_results": {"notes": ["Within 1.5 eV of the Fermi level the density of states, per eV and atom and averaged over about 0.1 eV, is highest (1.91) at −1.30 eV. It stays above half of that from −1.53 to −1.02 eV, which reaches beyond those 1.5 eV. Within 1.5 eV of the Fermi level it is lowest (0.32) at +0.45 eV.", "The remaining notes are on the crystal's structure and ground state.", "The ground state leaves out spin–orbit coupling, which is strong on Ru, and can change or remove the moments, and with them the order and any gap."]}, "run_times": {"this_property": ["Our DFT code, r²SCAN single point with density of states (4 atoms, 11×11×11 k-mesh, 19×19×19 k-mesh for the density of states, spin-polarised): 19 s on 16 vCPUs (AMD EPYC)."]}}